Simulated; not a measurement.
{"formula": "MnInF3", "space_group": "Pm-3m", "property": "refractive index and optical absorption", "method": {"name": "r²SCAN+U by independent particles, moved to HSE06's gap, without excitons, local fields, phonons or spin–orbit coupling", "program": "dft", "known_error": "We have no test on magnets, and in our tests on 54 other crystals with direct gaps over 1.2 eV, it missed the refractive index measured below the gap by 3% on average."}, "notes": ["In a magnet one shift for all transitions is crude, and those within an ion's own shell, which colour many such crystals, are missing.", "Spin–orbit coupling, which is left out, may change the gap and this spectrum.", "The onsets share the error of HSE06's gap. We have no test on such magnets, and in our tests on 44 magnetic insulators of 3d metals HSE06 missed the measured gap by 0.7 eV on average.", "The remaining notes are on the crystal's structure and ground state.", "In our tests on five chlorides and bromides, the gap in r²SCAN with a U was up to 1.5 eV too narrow. We have tested no fluoride, whose gap may be several eV too narrow.", "r²SCAN+U can choose the wrong magnetic order, or give one to a crystal that really has none."], "caution": "The crystal's structure or ground state is in some doubt; see the notes after the results.", "values": {"refractive_index_at_long_wavelengths": 1.88, "electronic_permittivity": 3.53, "refractive_index_at_589_nm": 1.95, "abbe_number": 18, "onset_of_direct_absorption_at_1_per_μm_eV": 4.16, "onset_above_band_gap_eV": 0.21, "onset_of_direct_absorption_at_10_per_μm_eV": 4.24, "direct_absorption_at_589_nm_per_μm": 0, "efficiency_of_an_ideal_solar_cell_0.5_μm_thick_by_direct_absorption_percent": 0.0}, "structure": {"cell": {"a": 4.24}, "sites": [["Mn", "1a", 0, 0, 0], ["In", "1b", 0.5, 0.5, 0.5], ["F", "3d", 0.5, 0, 0]], "relaxed_in": "r²SCAN+U (U = 1.7 eV on Mn)", "starting_structure": "a calculated one from the Materials Project"}, "ground_state": {"method": "r²SCAN+U", "program": "dft", "energy_above_hull_meV_per_atom": 60, "magnetic_order": "antiferromagnetic"}, "notes_on_the_results": {"notes": ["Every transition is moved up by 0.62 eV, which makes the least direct gap 3.94 eV, as in HSE06. That is also its band gap.", "The transition across r²SCAN+U's least direct gap is forbidden or nearly so: its Kane energy 2|p|²/m is under 0.01 eV. The first transition at that point whose mean Kane energy is 1 eV or more lies 0.24 eV higher.", "Up to 11 eV, the mean ε₂, smoothed by 0.1 eV, has peaks of 5.2 at 5.4 eV, 5.8 at 7.5 eV and 1.7 at 9.7 eV.", "The remaining notes are on the crystal's structure and ground state.", "Another structure of this formula, one from the Materials Project in space group R3m, lies 7 meV per atom below the crystal."]}, "run_times": {"this_property": ["HSE06 single point (10 atoms, 4×4×4 k-mesh, spin-polarised): 8 s on 16 vCPUs (AMD EPYC).", "r²SCAN+U single point with independent-particle optics (10 atoms, 6×6×6 k-mesh, 92 bands, k·p interpolation between the k-points, spin-polarised): 52 s on 4 vCPUs (AMD EPYC).", "r²SCAN+U single point with independent-particle optics (10 atoms, 6×6×6 k-mesh, 1 k-point for the optics, 27 empty bands, spin-polarised): 20 s on 4 vCPUs (AMD EPYC).", "Together these used 6.9 vCPU-minutes."]}}